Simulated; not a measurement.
{"what": "Modifying a surface, as before an etch: added HCl, on bare InP(110)", "coverage": "12 HCl molecules in the cell, which is 8.2 per nm², or 2 for each (1×1) cell of the unreconstructed face", "series": "The coverage changes, through 1, 3, 6, 9 and 12 in the cell.", "method": "Plane-wave PAW DFT in our DFT code, with a smooth cutoff centred on 570 eV, a Γ-centred 3×3 mesh, a dipole correction, and Gaussian smearing of 0.02 eV, extrapolated to zero. Slabs and gases were relaxed in r²SCAN+rVV10. RPBE, rev-vdW-DF2 and HSE06 are single points on the r²SCAN+rVV10 structures and lattice, and of those only rev-vdW-DF2 has dispersion. The cell keeps the untreated lattice, so a modified layer can be strained. Energies have no zero-point, thermal or spin–orbit terms, and none is a barrier. Each slab's energy had a search for lower electronic states, spin-polarised ones included (a lighter one in HSE06). Each gas is the lowest of a few shapes, in each functional's own lowest spin, which needn't be the measured ground state.", "starting_surface": "In₃₀P₃₀, over 147.0 Å². The slab was cut from the bulk crystal, with 5 atomic layers and a bare, relaxed back. The lowest 2 are held.", "search": "Basin hopping with short anneals, on the learned potentials PET-MAD-XS and PET-MAD-S (1.6), which have no spin, tried 17,868 structures, with the added atoms on the surface, in its bonds and beneath it. From the lowest, 400 more were tried on another learned potential. The lowest structures on like materials, at a neighbouring coverage (after a further search) and with other added elements were also tried here, first on a learned potential. The structure shown was missed by this coverage's own search, and made from the lowest with another element in the added one's place. The surface's own atoms could move, but none was added or lost. A structure didn't count if a molecule had come off (but for a hydride that hydrogen bonds hold), if two like added atoms had bonded, if one lay among the held atoms, or if it stood over 6 Å above the starting top. DFT calculated 24 of them and relaxed 18, with PET-MAD-S choosing the optimiser's steps. The lowest in this cell needn't be the real surface's form, nor one that it can reach.", "known_errors": "This kind's check against measurements passed for structures, and missed for energies and levels. In r²SCAN+rVV10, 25 bond lengths of adatoms on metals, Si and Ge were off by a mean 1.3% (0.03 Å), and the commonest site was right in all 30 layers, though for I on Ni(100) the lowest structure was a rebuilt one, and not the measured overlayer. It overbound H, O, Cl and I on metals by a mean 12% of the bond to the free atom (0.41 eV in 14 cases, against a mark of 8%), and by 28% in the four with a halogen. On those 14, rev-vdW-DF2 erred by 12% and RPBE by 5%. They take the lowest calculated coverage, which can be below the measured one. In r²SCAN+rVV10, eight changes of a work function, ionisation energy or electron affinity were off by a mean 38% (0.51 eV, against a mark of 25%), and 11 of 12 measured signs were right. The largest error was 87% (2.6 eV), for O on diamond, where the search found a rebuilt layer that the real surface needn't have. No binding energy was checked on a semiconductor. Against nine measured enthalpies of reactions among main-group gases, the bare electronic energies were off by a mean 2% (0.16 eV) in r²SCAN+rVV10, 8% in RPBE, 5% in rev-vdW-DF2 and 2% in HSE06. Against four of tungsten's fluorides, which also lack spin–orbit coupling, r²SCAN+rVV10 overbound by a mean 7% (0.9 eV). Removal energies haven't been checked against measurements, and aren't etch rates. They can jump by several eV between coverages, with how well the hole heals. Of about 1,600 whose remaining atoms another calculation also reached, a fifth were over 10% lower with the rest in its lowest known form. RPBE's removal energies can be far below the others'. In one test each on Si, TiN and HfO₂, relaxing the slabs in RPBE at its own volume raised them by 1, 5 and 19% (up to 0.65 eV), which closed under a fifth of that difference. A second search, twice as hard and from another seed, ended over 0.05 eV a cell above or below the first in 3 of 78 plain overlayers, and in 33 of 76 rebuilt layers. Those 33 differed by a median 3% of the mean reaction energy (0.04 eV), and four by over 10%. On the same structures and one k-point, VASP differed from our DFT code by a mean 0.7% in both 173 reaction energies (0.01 eV) and 100 removal energies (0.03 eV). Lower structures can still have been missed. A rebuilt layer's shift of levels depends on the structure that its search ended in, which all the methods share. In 76 such layers a second search moved it by a mean 22% (0.24 eV) in r²SCAN+rVV10, and by up to 2 eV, with a change of sign. It moved 78 plain overlayers' shifts by a mean 4%, and seven of those by 0.05 to 0.5 eV.", "lowest_structure_in_r²SCAN+rVV10": "Back bonds broken in the cell: 11. Added atoms that lie beneath a neighbour: 4. Atoms other than H, N, O, S and halogens that lie over 1.2 Å from the starting places that they best match: 3 In (up to 4.8 Å; 3 lifted by over 1.5 Å, and at most 4.0) and 3 P (up to 6.9 Å; 3 lifted by over 1.5 Å, and at most 3.8). Still whole: 0 of the 12 HCl. New bonds among the surface's own atoms: 4 In–P.", "reaction_energies_eV (negative is downhill)": [{"reaction": "HCl(g) → HCl(surface, split or whole)", "mean_from_the_starting_surface": {"r²SCAN+rVV10": -1.2, "RPBE": -0.73, "rev-vdW-DF2": -1.06, "HSE06": -0.96}, "methods_on_its_sign": "they agree", "mean_from_9_to_12_in_the_cell": {"r²SCAN+rVV10": -0.82, "RPBE": -0.53, "rev-vdW-DF2": -0.73, "HSE06": -0.61}}], "taking_off_an_atom": {"about": "The energy to take one atom of the surface into the gas, alone or with ligands from within 5 Å. PET-MAD-S ranked up to 12 unlike atoms that have enough within that reach, mostly with only their own and the nearest others, and DFT relaxed what the easiest of those left behind. That had no further search, so each value is an upper bound on its reaction's energy in this cell. A lone atom was taken from a modified site. Bonds and moves are net changes, since a like atom can drop into the hole. Only these products were tried.", "from_this_surface": [{"leaves_as": "InCl(g)", "its_unpaired_electrons_in_r²SCAN+rVV10": 0, "energy_eV": {"r²SCAN+rVV10": 3.14, "RPBE": 1.97, "rev-vdW-DF2": 2.5, "HSE06": 2.76}, "methods_on_the_sign": "they agree", "bonds_cut": {"In–P": 2, "In–Cl": 4}, "net_bonds_gained_by_the_rest": {"In–Cl": 3, "P–P": 1}, "its_ligands": "It had 1 of its 1 ligand, but by the net change it left 1 of those behind, and took 1 from other atoms.", "atoms_tried": 5, "largest_move_of_the_rest_Å": 2.71}, {"leaves_as": "InCl₃(g)", "its_unpaired_electrons_in_r²SCAN+rVV10": 0, "energy_eV": {"r²SCAN+rVV10": 2.28, "RPBE": 0.71, "rev-vdW-DF2": 1.94, "HSE06": 1.39}, "methods_on_the_sign": "they agree", "bonds_cut": {"In–P": 2, "In–Cl": 4}, "net_bonds_gained_by_the_rest": {"In–P": 1, "In–Cl": 2}, "its_ligands": "It had 3 of its 3 ligands already.", "atoms_tried": 5, "largest_move_of_the_rest_Å": 6.75}, {"leaves_as": "PCl₃(g)", "its_unpaired_electrons_in_r²SCAN+rVV10": 0, "energy_eV": {"r²SCAN+rVV10": 4.94, "RPBE": 2.83, "rev-vdW-DF2": 3.77, "HSE06": 4.13}, "methods_on_the_sign": "they agree", "bonds_cut": {"In–P": 3, "P–H": 1, "In–Cl": 3}, "net_bonds_gained_by_the_rest": {"In–In": 1, "In–H": 2, "In–Cl": -2}, "its_ligands": "It had none of its 3 ligands, and took 3 from other atoms.", "atoms_tried": 4, "largest_move_of_the_rest_Å": 5.81}], "from_the_starting_surface": [{"leaves_as": "In(g)", "its_unpaired_electrons_in_r²SCAN+rVV10": 1, "energy_eV": {"r²SCAN+rVV10": 5.54, "RPBE": 4.17, "rev-vdW-DF2": 4.62, "HSE06": 5.3}, "methods_on_the_sign": "they agree", "bonds_cut": {"In–P": 3}, "net_bonds_gained_by_the_rest": {"P–P": 2, "In–P": -2}, "atoms_tried": 2, "largest_move_of_the_rest_Å": 1.55, "with_the_rest_in_its_lowest_known_form": {"about": "Another calculation reached a lower structure of the remaining atoms, by taking InO off the surface with added O (1 in the cell). Getting there from this one may take several hops, which weren't calculated.", "energy_eV": {"r²SCAN+rVV10": 5.02, "RPBE": 3.9, "rev-vdW-DF2": 4.41, "HSE06": 4.75}}}]}, "the_modified_layer": {"about": "All in r²SCAN+rVV10, as means over each group. For the surface's own atoms, two numbers are the values before and after the modification. Bonds are judged by distance. A back bond joins two of the starting surface's atoms, other than H and terminal groups, and counts as broken once it's 25% longer or another atom has gone into it. ICOHP (more negative for a stronger covalent bond, and not a bond energy) and the bond order ICOBI come from our DFT code's own, still provisional projection, and compare only between bonds of the same elements. Bader's charges are left out where their basins are in doubt. Löwdin's depend on the projection, and show only trends.", "added_atoms": [{"atoms": "8 Cl, bonded to 1 In", "height_over_those_Å": 1.55, "Bader_charge_e": -0.62, "Löwdin_charge_e": -0.35, "Cl–In": {"length_Å": 2.376, "ICOHP_eV": -5.33, "ICOBI": 0.79}}, {"atoms": "2 Cl, bonded to 2 In, with at least one of those over 0.6 Å above it", "height_over_those_Å": -1.13, "Bader_charge_e": -0.63, "Löwdin_charge_e": -0.27, "Cl–In": {"length_Å": 2.589, "range_Å": [2.51, 2.65], "ICOHP_eV": -3.23, "ICOBI": 0.46}}, {"atoms": "2 Cl, bonded to 2 In", "height_over_those_Å": 1.38, "Bader_charge_e": -0.62, "Löwdin_charge_e": -0.28, "Cl–In": {"length_Å": 2.589, "range_Å": [2.53, 2.68], "ICOHP_eV": -3.26, "ICOBI": 0.46}}, {"atoms": "10 H, bonded to 1 P", "height_over_those_Å": 0.74, "Bader_charge_e": -0.46, "Löwdin_charge_e": 0.09, "H–P": {"length_Å": 1.408, "ICOHP_eV": -6.62, "ICOBI": 0.96}}, {"atoms": "2 H, bonded to 1 P, with at least one of those over 0.6 Å above it", "height_over_those_Å": -0.95, "Bader_charge_e": -0.47, "Löwdin_charge_e": 0.07, "H–P": {"length_Å": 1.422, "ICOHP_eV": -6.32, "ICOBI": 0.97}}], "lowest_and_highest_added_atom_over_the_starting_top_Å": [-1.29, 5.08], "mean_distance_to_the_nearest_like_added_atom_Å": {"Cl": 3.72, "H": 2.72}, "the_surface's_atoms": [{"atoms": "6 In, bonded to 1 Cl of the added atoms", "rise_Å": 0.18, "Bader_charge_e": [0.9, 1.16], "change_of_Löwdin_charge_e": 0.11, "back_bonds_an_atom": {"before": 3.5, "kept": 3.0, "broken": 0.5}, "kept_back_bonds": {"to": "P", "length_Å": [2.538, 2.544], "ICOHP_eV": [-4.62, -4.42], "ICOBI": [0.831, 0.756]}}, {"atoms": "2 lifted In, bonded to 3 Cl of the added atoms", "rise_Å": 3.24, "Bader_charge_e": [0.87, 1.38], "change_of_Löwdin_charge_e": 0.26, "back_bonds_an_atom": {"before": 3.0, "kept": 0.5, "broken": 2.5, "new": {"P": 1.0}}, "kept_back_bonds": {"to": "P", "length_Å": [2.509, 2.466], "ICOHP_eV": [-5.06, -5.18], "ICOBI": [0.966, 1.021]}}, {"atoms": "1 lifted In, bonded to 4 Cl of the added atoms", "rise_Å": 2.68, "Bader_charge_e": [0.87, 1.48], "change_of_Löwdin_charge_e": 0.2, "back_bonds_an_atom": {"before": 3.0, "kept": 0.0, "broken": 3.0, "new": {"P": 2.0}}}, {"atoms": "4 P, bonded to 1 H of the added atoms", "rise_Å": -0.13, "Bader_charge_e": [-0.92, -0.13], "change_of_Löwdin_charge_e": 0.2, "back_bonds_an_atom": {"before": 3.8, "kept": 3.0, "broken": 0.8}, "kept_back_bonds": {"to": "In", "length_Å": [2.548, 2.54], "ICOHP_eV": [-4.49, -4.51], "ICOBI": [0.798, 0.777]}}, {"atoms": "1 lifted P, bonded to 2 H of the added atoms", "rise_Å": 3.34, "Bader_charge_e": [-0.82, 0.85], "change_of_Löwdin_charge_e": 0.31, "back_bonds_an_atom": {"before": 3.0, "kept": 1.0, "broken": 2.0}, "kept_back_bonds": {"to": "In", "length_Å": [2.509, 2.466], "ICOHP_eV": [-5.06, -5.18], "ICOBI": [0.966, 1.021]}}, {"atoms": "2 lifted P, bonded to 3 H of the added atoms", "rise_Å": 3.71, "Bader_charge_e": [-0.82, 1.65], "change_of_Löwdin_charge_e": 0.64, "back_bonds_an_atom": {"before": 3.0, "kept": 0.0, "broken": 3.0, "new": {"In": 1.0}}}], "broken_back_bonds_in_the_cell": 11}, "levels_eV": {"about": "The edges are the highest filled and lowest empty levels on the mesh, from the vacuum over the top face. The whole slab's are often states of its untreated back, so the upper half's take only levels with a third or more of their weight above about the starting slab's middle, and can jump by 1 eV or more as a level crosses that share. They are a thin slab's, which may be surface states, and aren't the bulk's ionisation energy or electron affinity.", "edges": {"r²SCAN+rVV10": {"before": {"whole_slab": [-5.41, -4.01], "upper_half": [-5.41, -4.01]}, "after": {"whole_slab": [-5.63, -4.03], "upper_half": [-5.94, -4.03]}}, "HSE06": {"before": {"whole_slab": [-5.6, -3.83], "upper_half": [-5.6, -3.83]}, "after": {"whole_slab": [-5.89, -3.91], "upper_half": [-6.22, -3.91]}}}, "rise_of_the_vacuum_level_over_the_held_atoms'_potential": {"r²SCAN+rVV10": 0.16, "RPBE": 0.23, "rev-vdW-DF2": 0.22, "HSE06": 0.23}}, "other_structures": {"others_that_r²SCAN+rVV10_relaxed_to_within_0.01_to_0.2_eV_a_cell": 0, "some_with_other_sites_or_bonds (which needn't be the next lowest)": [{"r²SCAN+rVV10_energy_above_this_one_eV_a_cell": 0.51, "added_atoms": "10 H bonded to 1 P; 5 Cl bonded to 2 In, with at least one of those over 0.6 Å above it; 4 Cl bonded to 1 In; 3 Cl bonded to 2 In; 2 H bonded to 1 P, with at least one of those over 0.6 Å above it. Broken bonds of the surface's own: 8."}, {"r²SCAN+rVV10_energy_above_this_one_eV_a_cell": 0.51, "added_atoms": "10 H bonded to 1 P; 4 Cl bonded to 1 In; 4 Cl bonded to 2 In, with at least one of those over 0.6 Å above it; 3 Cl bonded to 2 In; 2 H bonded to 1 P, with at least one of those over 0.6 Å above it; 1 Cl bonded to 1 In, with at least one of those over 0.6 Å above it. Broken bonds of the surface's own: 8."}]}, "structure": {"about": "Relaxed in r²SCAN+rVV10, in Cartesian Å, and without its 36 deepest atoms.", "cell": [[12.486, 0.0, 0.0], [0.0, 11.772, 0.0], [0.0, 0.0, 28.0]], "added": ["H 9.81 1.50 15.86", "H 3.60 2.18 15.60", "Cl 6.79 3.18 15.19", "H 3.06 0.18 14.95", "Cl 10.21 4.58 14.71", "H 8.21 0.65 14.65", "H 10.25 11.61 14.52", "Cl 0.22 1.97 14.23", "H 4.89 1.12 14.23", "H 5.86 7.00 13.43", "H 7.76 7.61 12.92", "Cl 3.58 4.54 12.72", "Cl 12.44 10.36 12.55", "Cl 4.17 10.41 12.55", "Cl 8.28 10.45 12.53", "Cl 12.47 4.37 11.98", "Cl 8.39 3.99 11.93", "H 6.17 2.19 11.62", "Cl 10.34 7.16 10.23", "Cl 6.25 7.16 10.22", "Cl 2.08 7.15 10.21", "H 4.15 5.18 9.58", "H 8.31 5.23 9.49", "H 0.02 5.23 9.49"], "others": ["P 9.55 1.05 14.55", "P 3.53 1.40 14.43", "In 7.80 5.06 14.13", "P 7.04 7.40 14.12", "In 10.61 2.84 12.81", "In 2.00 2.77 12.60", "P 10.47 1.46 10.64", "In 12.47 11.66 10.58", "In 8.39 0.02 10.57", "In 4.13 11.68 10.55", "P 2.06 1.38 10.53", "P 6.22 1.37 10.47", "In 10.42 2.91 8.54", "P 8.33 10.28 8.52", "P 12.48 10.23 8.49", "In 2.07 2.91 8.49", "P 4.16 10.23 8.49", "In 10.39 8.77 8.47", "In 6.26 8.79 8.47", "In 6.24 2.94 8.47", "In 2.07 8.76 8.46", "P 4.15 4.37 8.42", "P 8.33 4.36 8.38", "P 0.00 4.37 8.37"]}, "run_times": ["r²SCAN+rVV10 relaxation of the starting surface in our DFT code, with other functionals' single points (60 atoms): 1,436 s on 16 vCPUs (AMD EPYC 9755).", "r²SCAN+rVV10 relaxations of a gas in our DFT code, with other functionals' single points, 5 runs (1 to 4 atoms): 104 to 690 s each on 8 vCPUs (AMD EPYC, Intel Xeon).", "relaxations with the treatment undone, on the learned potential PET-MAD-S (1.6): 30 s on 16 vCPUs (Intel Xeon 6975P-C).", "r²SCAN+rVV10 relaxations of the surfaces that products leave behind, in our DFT code, with other functionals' single points (59 atoms): 3,367 s on 16 vCPUs (AMD EPYC).", "HSE06 single points in our DFT code, from r²SCAN+rVV10's states (59 atoms): 3,872 s on 32 vCPUs (AMD EPYC 9755).", "basin hopping on the learned potentials PET-MAD-XS and PET-MAD-S (1.6), 4 runs (84 atoms): 2,067 to 2,825 s each on 16 vCPUs (AMD EPYC, Intel Xeon).", "random changes to structures, with no calculation, 2 runs: 6 to 7 s each on 4 vCPUs (AMD EPYC, Intel Xeon).", "relaxations with a learned potential, and not DFT, 5 runs (84 atoms): 1 to 36 s each on one shared H100.", "r²SCAN+rVV10 relaxations of a coverage's candidates in our DFT code, with other functionals' single points, 2 runs (84 atoms): 2,026 to 5,924 s each on 16 vCPUs (AMD EPYC 9755, Intel Xeon).", "r²SCAN+rVV10 relaxations of the surfaces that products leave behind, in our DFT code, with other functionals' single points (80 atoms): 9,057 s on 32 vCPUs (Intel Xeon 6975P-C).", "HSE06 single points in our DFT code, from r²SCAN+rVV10's states (84 atoms): 181 s on one H100.", "a look for atoms to remove, on the learned potential PET-MAD-S (1.6): 46 s on 32 vCPUs (AMD EPYC 9755)."]}